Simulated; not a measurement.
{"material": "CdI₂-type ZnBr₂ on ZrS₂, antiparallel", "series": ["One layer on ZrS₂, antiparallel, on a common lattice: the upper layer changes", "CdI₂-type ZnBr₂ on one layer, antiparallel, on a common lattice: the lower layer changes"], "method": "Plane-wave PAW DFT in VASP, with static nuclei and a dipole correction, for a free-standing stack. It's relaxed in r²SCAN+rVV10 at 480 eV and 12×12 k-points, and again in each of rev-vdW-DF2, optB86b-vdW and LDA, on that method's own lattice. The layers are strained to one lattice, at which their tensions cancel, so there is no moiré. HSE06-D3(BJ) gives single points on the r²SCAN+rVV10 structures, at 350 eV and 9×9 k-points. Levels are generalised Kohn–Sham ones, on the mesh and the lines of symmetry, or for HSE06 on its mesh and at the main method's edges and valleys. Spin–orbit coupling is left out unless it's named, and starts with spin were tried in r²SCAN+rVV10. Each layer's type of structure is assumed, and it may never have been made in that form. The whole upper layer is shifted along the cell's long diagonal, and at each shift only its mean place in the plane is held. Each stacking keeps its symmetry, which in the hollows is threefold. Barriers and stresses are read from a Fourier series through those energies and slopes. Real bilayers switch by moving their walls, so the barrier gives no coercive field. The FFT grids are set by hand, so that compared runs share them, and VASP warns wherever one is under its accurate size.", "definitions": "In the eclipsed stacking the facing anions lie over each other, and the hollow ones are a third and two thirds of the cell's long diagonal from it. A stacking's letters are its planes' sites from the bottom, with capitals for the anions and a space between layers. Two layers are parallel if the sites run the same way from the first plane of each to its second. The binding energy is against the layers alone on the same lattice, per area of one interface, and a spacing is between the facing planes of atoms. The potential's step is the electrostatic potential in the vacuum above less that below, and so is positive where the dipole points up. An electron's vacuum level is that much higher below than above. The polarisation is the dipole per area, which is ε₀ times the step. The moved electrons are those that cross the middle of a gap as the layers are put together.", "known_errors": ["Against measurements, r²SCAN+rVV10's mean absolute error, as a share of their mean, is 16% for the steps of BN's and four dichalcogenides' parallel stacks of 2 to 6 layers (chiefly Wang et al., arXiv:2108.07659, and Cao et al., arXiv:2407.20303; 14 values, mostly too low; 18% in changes between like cases, with 13 of 16 the right way; mark met); 2.8% for a BN bilayer's steps up to 1.7 GPa (arXiv:2609.30491; 5 values, mostly too high; 13% in changes between like cases, with 10 of 10 the right way; mark met); 6% for the splittings at K between the layers of WSe₂ (2 values; 36% in changes between like cases, with 1 of 1 the right way; mark met); 7% for bilayers' shear modes (10 values, mostly too low; 29% in changes between like cases, with 4 of 4 the right way; mark met); 6% for their breathing modes (7 values, mostly too low; 48% in changes between like cases, with 5 of 5 the right way; mark met); 51% for a shear wall's width in WS₂ (Weston et al., arXiv:1911.12664, who don't define it; 1 value, too high; mark missed); 0.3% for hexagonal layers' lattice constants, against their bulk crystals' (11 values, mostly too high; 2.2% in changes between like cases, with 53 of 53 the right way; mark met); 1.6% for the distances between layers' middles, against their bulk crystals' (13 values, mostly too high; 3.4% in changes between like cases, with 67 of 67 the right way; mark met). The marks are our own, and were set beforehand.", "Barriers and binding energies weren't checked against measurements. In an early sample of these bilayers, the bridge's energy differs from the RPA's by 6% (40 cases, and 30% at worst) in r²SCAN+rVV10, and by 77% (40 cases, mostly above, and 124% at worst) in HSE06-D3(BJ). Neither the RPA nor HSE06-D3(BJ) has its own spacings, on which that energy depends steeply.", "The LDA has no long-range dispersion. Its binding energies in an early sample of bilayers differ from r²SCAN+rVV10's by 34% (144 cases, mostly below, and 50% at worst).", "In an early sample, Quantum ESPRESSO differs from VASP by 7% (47 cases, mostly below, and at worst −9.9 against +1.9 mV) in the step, and 11% (56 cases, mostly below, and 18% at worst) in the bridge's energy. Each such percentage is the sum of the differences' sizes over the sum of the values'. A later case can differ by more than the sample's worst.", "A Janus layer's own step differs between the codes through Quantum ESPRESSO's potentials, which were made for PBE. In one MoSSe layer its step is 11% under VASP's with PseudoDojo's and 5% over with SG15's, while harder potentials move VASP's by under 2%.", "Band edges and gaps weren't checked against measurements. These methods' gaps, HSE06's included, are usually under a free layer's quasiparticle gap."], "layers_from_the_bottom": [{"layer": "ZrS₂", "structure": "octahedral (T)", "r²SCAN+rVV10": {"own_lattice_constant_A": 3.677, "strain_percent": 0.49, "size_of_its_own_step_V": 0.0}}, {"layer": "CdI₂-type ZnBr₂", "structure": "octahedral (T)", "r²SCAN+rVV10": {"own_lattice_constant_A": 3.724, "strain_percent": -0.79, "size_of_its_own_step_V": 0.0}}], "symmetry": "The two hollow stackings aren't related by symmetry, so they can differ in energy, and their dipoles needn't be opposite.", "lattice_constant_A": {"r²SCAN+rVV10": 3.695, "rev-vdW-DF2": 3.691, "optB86b-vdW": 3.684, "LDA": 3.625}, "binding_energy_in_the_lower_hollow_meV_per_A2": {"r²SCAN+rVV10": 14.67, "LDA": 9.78}, "stackings": {"first hollow": {"sites": "AbC AcB", "spacing_A": {"r²SCAN+rVV10": 3.149, "rev-vdW-DF2": 3.095, "optB86b-vdW": 3.097, "LDA": 2.958}, "potential's_step_mV": {"r²SCAN+rVV10": 96.4, "rev-vdW-DF2": 117.1, "optB86b-vdW": 117.7, "LDA": 165.7, "HSE06-D3(BJ)": 66.6}, "upward_force_left_on_the_upper_layer_eV_per_A_per_cell": {"HSE06-D3(BJ)": -0.066}, "electrons_moved_up_1e12_per_cm2": {"r²SCAN+rVV10": [-2.59]}, "shear_mode_of_rigid_layers_per_cm": {"r²SCAN+rVV10": 16.5, "rev-vdW-DF2": 16.6, "optB86b-vdW": 16.6, "LDA": 17.6}, "breathing_mode_of_rigid_layers_per_cm": {"r²SCAN+rVV10": 33.9, "rev-vdW-DF2": 34.4, "optB86b-vdW": 34.5, "LDA": 36.4}, "gap_eV": {"r²SCAN+rVV10": 1.589, "rev-vdW-DF2": 1.212, "rev-vdW-DF2 with spin–orbit coupling": 1.167, "optB86b-vdW": 1.206, "LDA": 1.013, "HSE06": 2.086}, "valence_and_conduction_edges_against_the_vacuum_above_eV": {"r²SCAN+rVV10": [-6.755, -5.166], "rev-vdW-DF2": [-6.545, -5.333], "rev-vdW-DF2 with spin–orbit coupling": [-6.499, -5.331], "optB86b-vdW": [-6.505, -5.299], "LDA": [-6.386, -5.373], "HSE06": [-7.087, -5.001]}, "their_places": {"r²SCAN+rVV10": ["Γ, with 100% and 0% on the layers from the bottom", "M, with 100% and 0% on the layers from the bottom"], "rev-vdW-DF2 with spin–orbit coupling": ["Γ, with 99% and 1% on the layers from the bottom", "M, with 99% and 1% on the layers from the bottom"], "HSE06": ["Γ, with 100% and 0% on the layers from the bottom", "M, with 100% and 0% on the layers from the bottom"]}}, "second hollow": {"sites": "AbC BaC", "energy_over_the_first_hollow_meV_per_cell": {"r²SCAN+rVV10": 9.27, "optB86b-vdW": 10.84, "LDA": 15.64, "HSE06-D3(BJ)": 11.91}, "spacing_A": {"r²SCAN+rVV10": 3.215, "rev-vdW-DF2": 3.16, "optB86b-vdW": 3.163, "LDA": 3.058}, "potential's_step_mV": {"r²SCAN+rVV10": 66.8, "rev-vdW-DF2": 68.4, "optB86b-vdW": 71.1, "LDA": 89.0, "HSE06-D3(BJ)": 45.7}, "upward_force_left_on_the_upper_layer_eV_per_A_per_cell": {"HSE06-D3(BJ)": -0.067}, "electrons_moved_up_1e12_per_cm2": {"r²SCAN+rVV10": [-1.8]}, "shear_mode_of_rigid_layers_per_cm": {"r²SCAN+rVV10": 13.3, "rev-vdW-DF2": 13.1, "optB86b-vdW": 13.2, "LDA": 12.0}, "breathing_mode_of_rigid_layers_per_cm": {"r²SCAN+rVV10": 32.9, "rev-vdW-DF2": 33.6, "optB86b-vdW": 33.7, "LDA": 33.5}, "gap_eV": {"r²SCAN+rVV10": 1.578, "rev-vdW-DF2": 1.2, "rev-vdW-DF2 with spin–orbit coupling": 1.155, "optB86b-vdW": 1.194, "LDA": 0.994, "HSE06": 2.077}, "valence_and_conduction_edges_against_the_vacuum_above_eV": {"r²SCAN+rVV10": [-6.776, -5.198], "rev-vdW-DF2": [-6.583, -5.383], "rev-vdW-DF2 with spin–orbit coupling": [-6.538, -5.382], "optB86b-vdW": [-6.541, -5.348], "LDA": [-6.446, -5.452], "HSE06": [-7.1, -5.023]}, "their_places": {"r²SCAN+rVV10": ["Γ, with 100% and 0% on the layers from the bottom", "M, with 99% and 1% on the layers from the bottom"], "rev-vdW-DF2 with spin–orbit coupling": ["Γ, with 99% and 1% on the layers from the bottom", "M, with 99% and 1% on the layers from the bottom"], "HSE06": ["Γ, with 100% and 0% on the layers from the bottom", "M, with 100% and 0% on the layers from the bottom"]}}, "bridge": {"sites": "midway between the hollows", "energy_over_the_first_hollow_meV_per_cell": {"r²SCAN+rVV10": 15.96, "LDA": 18.42, "HSE06-D3(BJ)": 21.65}, "spacing_A": {"r²SCAN+rVV10": 3.273, "LDA": 3.101}, "potential's_step_mV": {"r²SCAN+rVV10": 86.8, "LDA": 142.8, "HSE06-D3(BJ)": 60.3}, "upward_force_left_on_the_upper_layer_eV_per_A_per_cell": {"HSE06-D3(BJ)": -0.066}}, "eclipsed": {"sites": "AbC CbA", "energy_over_the_first_hollow_meV_per_cell": {"r²SCAN+rVV10": 62.07, "optB86b-vdW": 63.49, "LDA": 54.2, "HSE06-D3(BJ)": 86.4}, "spacing_A": {"r²SCAN+rVV10": 3.715, "rev-vdW-DF2": 3.635, "optB86b-vdW": 3.631, "LDA": 3.54}, "potential's_step_mV": {"r²SCAN+rVV10": 90.9, "rev-vdW-DF2": 121.1, "optB86b-vdW": 121.7, "LDA": 165.5, "HSE06-D3(BJ)": 64.6}, "upward_force_left_on_the_upper_layer_eV_per_A_per_cell": {"HSE06-D3(BJ)": -0.061}}}, "sliding_between_the_hollows": {"change_in_the_step_from_the_first_to_the_second_mV": {"r²SCAN+rVV10": -29.5, "rev-vdW-DF2": -48.7, "optB86b-vdW": -46.6, "LDA": -76.8, "HSE06-D3(BJ)": -20.9}, "half_the_change_in_polarisation_pC_per_m": {"r²SCAN+rVV10": 0.131, "rev-vdW-DF2": 0.216, "optB86b-vdW": 0.206, "LDA": 0.34, "HSE06-D3(BJ)": 0.092}, "methods_agree_on_that_change's_sign": "yes", "methods_agree_on_the_lower_hollow": "yes", "barrier_from_the_lower_hollow_meV_per_cell": {"r²SCAN+rVV10": 16.35, "LDA": 19.65}, "barrier_from_the_lower_hollow_meV_per_A2": {"r²SCAN+rVV10": 1.383, "LDA": 1.726}, "barrier_from_the_higher_hollow_meV_per_cell": {"r²SCAN+rVV10": 7.07, "LDA": 4.01}, "largest_shear_stress_out_of_the_lower_hollow_MPa": {"r²SCAN+rVV10": 297.0, "optB86b-vdW": 312.0, "LDA": 351.0}}, "r²SCAN+rVV10_along_the_long_diagonal": {"shift_from_the_eclipsed_stacking_A": [0.0, 1.067, 2.133, 2.666, 3.2, 3.733, 4.266, 5.333], "energy_meV_per_cell": [62.07, 38.87, 0.0, 8.12, 15.96, 13.93, 9.27, 40.2], "spacing_A": [3.715, 3.473, 3.149, 3.211, 3.273, 3.258, 3.215, 3.484], "potential's_step_mV": [90.9, 99.5, 96.4, 96.3, 86.8, 73.4, 66.8, 90.3]}, "r²SCAN+rVV10_structure_in_the_first_hollow": {"cell_A": [[3.1996, -1.8473, 0.0], [3.1996, 1.8473, 0.0], [0.0, 0.0, 24.0]], "fractional_positions": {"S": "0.0000 0.0000 0.3126; 0.6667 0.6667 0.4320", "Zr": "0.3333 0.3333 0.3723", "Br": "0.0000 0.0000 0.5633; 0.3333 0.3333 0.6874", "Zn": "0.6667 0.6667 0.6253"}}, "run_times": ["r²SCAN+rVV10 relaxation in VASP, 12 runs (3 atoms): 58 to 543 s each on 8 vCPUs (AMD EPYC, Intel Xeon).", "r²SCAN+rVV10 relaxation in VASP, 8 runs (6 atoms): 207 to 993 s each on 16 vCPUs (AMD EPYC, Intel Xeon).", "r²SCAN+rVV10 single point and bands in VASP, 2 runs (6 atoms): 323 to 431 s each on 16 vCPUs (AMD EPYC, Intel Xeon).", "r²SCAN+rVV10 single points in VASP, 2 runs (6 atoms): 689 to 742 s each on 16 vCPUs (Intel Xeon).", "rev-vdW-DF2 relaxation in VASP, 13 runs (3 to 6 atoms): 42 to 382 s each on 8 vCPUs (AMD EPYC, Intel Xeon).", "rev-vdW-DF2 relaxation in VASP, 5 runs (6 atoms): 138 to 612 s each on 16 vCPUs (AMD EPYC, Intel Xeon).", "rev-vdW-DF2 single point and bands in VASP, 2 runs (6 atoms): 117 to 182 s each on 16 vCPUs (AMD EPYC, Intel Xeon).", "rev-vdW-DF2 single point and bands with spin–orbit coupling in VASP, 2 runs (6 atoms): 402 to 831 s each on 32 vCPUs (AMD EPYC).", "rev-vdW-DF2 single points in VASP, 2 runs (6 atoms): 542 to 828 s each on 8 vCPUs (AMD EPYC).", "optB86b-vdW relaxation in VASP, 13 runs (3 to 6 atoms): 54 to 359 s each on 8 vCPUs (AMD EPYC, Intel Xeon).", "optB86b-vdW relaxation in VASP, 5 runs (6 atoms): 160 to 472 s each on 16 vCPUs (AMD EPYC).", "optB86b-vdW single point and bands in VASP, 2 runs (6 atoms): 140 to 164 s each on 16 vCPUs (AMD EPYC, Intel Xeon).", "optB86b-vdW single points in VASP, 2 runs (6 atoms): 609 to 632 s each on 8 vCPUs (AMD EPYC).", "LDA relaxation in VASP, 13 runs (3 to 6 atoms): 26 to 293 s each on 8 vCPUs (AMD EPYC, Intel Xeon).", "LDA relaxation in VASP, 5 runs (6 atoms): 491 to 924 s each on 16 vCPUs (AMD EPYC).", "LDA single point and bands in VASP, 2 runs (6 atoms): 107 to 126 s each on 16 vCPUs (AMD EPYC).", "LDA single points in VASP, 2 runs (6 atoms): 465 to 513 s each on 8 vCPUs (AMD EPYC).", "HSE06-D3(BJ) single point in VASP, 4 runs (6 atoms): 922 to 2,508 s each on 32 vCPUs (AMD EPYC).", "r²SCAN+rVV10 single points with spin in VASP, 2 runs (6 atoms): 336 to 409 s each on 16 vCPUs (AMD EPYC).", "r²SCAN+rVV10 single points of the layers, together and alone, in VASP, 2 runs (6 atoms): 308 to 349 s each on 16 vCPUs (AMD EPYC).", "r²SCAN+rVV10 relaxation in VASP (6 atoms): 474 s on 32 vCPUs (AMD EPYC)."]}